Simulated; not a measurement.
{"formula": "ZrTi2InB", "space_group": "P4/mmm", "property": "optical response and colour of a metal", "method": {"name": "r²SCAN", "program": "dft", "known_error": "In our tests on 21 metals, its reflectance near 633 nm missed the measured one by 4 percentage points in the median, but by 19 to 28 in copper, TiN and AuAl₂, and in an earlier test by 38 in VN."}, "notes": ["The spectrum is that of independent particles, without local fields or spin–orbit coupling. The free electrons' damping isn't calculated, but taken as 0.1 eV. The transitions between bands are smeared by 0.1 eV, and their lifetimes, which would smooth peaks and dips, are left out.", "A reflectance is a flat surface's at normal incidence, and the colour is that of its mirror reflection in daylight. They and ε are means over polarisations. The film is free-standing and has that mean ε, and the sunlight is AM1.5G. The sphere is far smaller than the wavelength, and a value for a range is a mean over photon energy.", "These are the figures of the magnetic order that is given, and can change much with that order. The plasma energy and colour can be far off if the moments are false. Its magnetic order, with its orbitals, has less symmetry than the structure, and so adds to any difference between polarisations. Domains, or warmth, would average that part out."], "caution": "Some of these results are doubtful; see the notes after them.", "values": {"unscreened_plasma_energy_of_free_electrons_eV": null, "polarisation_of_plasmon_and_onset": "none, as they are those of the mean ε", "lowest_plasmon_eV": null, "interband_onset_eV": null, "reflectance_percent": {"450 nm": 54, "550 nm": 56, "633 nm": 50, "650 nm": 50}, "permittivity_at_633_nm": {"ε1": 17, "ε2": 22}, "interband_ε2": {"0.5 eV": 36, "0.75 eV": 19, "1 eV": 12, "1.25 eV": 12, "1.5 eV": 19, "2 eV": 23, "3 eV": 18, "5 eV": 13}, "colour_CIELAB": {"L*": 79, "a*": -5, "b*": 1, "C*": 5}, "sunlight_absorbed_by_an_opaque_piece_percent": 50, "daylight_through_a_10_nm_film_percent": 15, "width_of_hyperbolic_range_eV": null, "absorption_of_a_small_sphere_in_water_um2_per_um3": {"400 to 700 nm": 10, "700 to 1350 nm": 3.3}, "mean_interband_ε2_from_800_to_2500_nm": 17}, "structure": {"cell": {"a": 4.368, "c": 4.601}, "sites": [["Zr", "1a", 0, 0, 0], ["Ti", "2e", 0, 0.5, 0.5], ["In", "1c", 0.5, 0.5, 0], ["B", "1b", 0, 0, 0.5]], "relaxed_in": "r²SCAN", "starting_structure": "a calculated one from the Alexandria database"}, "ground_state": {"method": "r²SCAN", "program": "dft", "energy_above_hull_meV_per_atom": 73, "magnetic_order": "antiferromagnetic"}, "notes_on_the_results": {"notes": ["In this method it is a semimetal, whose few free carriers depend on how the Fermi level is smeared. Their plasma energy comes out about 1.4 eV (1.4 across c and 1.5 along c), which is too rough to count as a value, and the plasmon gets none either.", "Up to 8 eV, the mean ε₂ of the transitions between bands has local peaks of 29 at 2.3 eV and 14 at 5.2 eV. It is already over 1 at 0.3 eV, the lowest energy that is looked at, so no onset is given.", "At 633 nm, depending on the polarisation, the reflectance runs from 48 to 53%, a contrast of 5 points.", "Between 0.5 and 5 eV, a small sphere of it in water absorbs with its most prominent peak at 4.20 eV, where its cross-section for each volume is 59 μm² per μm³ and ε is −3.4 + 6.6i for the polarisation that absorbs most. The sphere's plasmon needs ε₁ near −3.5 and a small ε₂.", "From 0.3 eV, the lowest energy that is looked at, to 0.69 eV, ε₁ is negative for one polarisation and positive for another, and that is the widest of several such stretches. But to count as hyperbolic it has to be larger in size than ε₂ in both, and no such range is 0.05 eV wide. Within that stretch it comes nearest at 0.37 eV, where ε is 1.7 + 56i across c and −19 + 81i along c.", "The order of its spins splits polarisations that the structure makes alike, so its contrast between polarisations and any hyperbolic range may owe something to that order, and aren't given as values.", "The remaining notes are on the crystal's structure and ground state.", "Only some starts reach its moments, and DFT often gives such a metal moments that the real one lacks, so this one's may not be real.", "In its magnetic order, a distortion strains the crystal by up to 0.3%, which is averaged out in the structure that is given."]}, "run_times": {"this_property": ["r²SCAN single point with independent-particle optics (10 atoms, 8×8×8 k-mesh, 135 bands, k·p interpolation between the k-points, spin-polarised): 72 s on 16 vCPUs (AMD EPYC)."]}}